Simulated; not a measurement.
{"formula": "HoTe3", "space_group": "Cmcm", "property": "phonon-limited electrical resistivity", "method": {"name": "Harmonic phonons and their coupling to the electrons by linear response in r²SCAN, without spin–orbit coupling, and then the Boltzmann equation, whose result our own script scales to the converged plasma energy", "program": "our DFT code", "known_error": "In our tests it gave 0.35 to 1.6 times the measured resistivities of 37 compounds, and typically 0.85 times, but no crystal in those tests has 4f moments."}, "notes": ["The mesh of phonons stands for a supercell 13 Å wide. The electrons' smearing of 0.4 eV, with which the phonons were calculated, can hide a weak charge-density wave. For the sums over the Fermi surface, the phonons and their coupling were interpolated onto a much denser mesh.", "The resistivity that is given without an axis is the inverse of the conductivity's mean over directions, the mean free path is a mean too, and the plasma energy a root mean square.", "The 4f moments of Ho, which would scatter the carriers too, are left out.", "In our tests on 20 superconductors, λ in r²SCAN was typically 1.5 times the value inferred from experiment.", "The remaining notes are on the crystal's structure and ground state.", "Ho is calculated as trivalent, with its 4f electrons held in the core, so their moment and levels are left out. Its PAW file is pslibrary's, regenerated with an added f projector that was set by agreement with VASP.", "The ground state's values with spin–orbit coupling are our DFT code's without it, plus the changes that VASP finds in r²SCAN, since our DFT code can't add it with our PAW files that hold 4f electrons in the core."], "caution": "Some of these results are doubtful; see the notes after them.", "structure": {"cell": {"a": 4.255, "b": 25.567, "c": 4.351}, "sites": [["Ho", "4c", 0, 0.1703, 0.25], ["Te", "4c", 0, 0.2941, 0.25], ["Te", "4c", 0, 0.5731, 0.25], ["Te", "4c", 0, 0.9267, 0.25]], "relaxed_in": "r²SCAN+rVV10", "starting_structure": "a measured one from the Crystallography Open Database"}, "values": {"resistivity_300K_microohm_cm": 30, "resistivity_by_axis_300K_microohm_cm": {"a": 21, "b": 4100, "c": 19}, "resistivity_rise_300K_percent_per_K": 0.34, "resistivity_77K_microohm_cm": 6.4, "resistivity_of_8nm_wire_along_best_of_three_axes_300K_microohm_cm": 37, "current_weighted_mean_free_path_300K_nm": 7.2, "drude_lifetime_300K_fs": 4.6, "electronic_thermal_conductivity_by_wiedemann_franz_300K_W_per_m_K": 24, "plasma_energy_eV": 5.9, "plasma_energy_by_axis_eV": {"a": 7.2, "b": 0.41, "c": 7.4}, "root_mean_square_fermi_speed_1e6_m_per_s": 1.47, "states_of_both_spins_at_fermi_level_per_eV_per_atom": 0.19, "electron_phonon_coupling_lambda": 0.61, "transport_electron_phonon_coupling": 0.95, "phonon_energy_below_which_half_of_the_transport_coupling_lies_meV": 9.8, "phonon_energy_below_which_half_of_the_resistivity_at_77K_lies_meV": 9.5}, "ground_state": {"method": "r²SCAN+rVV10", "program": "our DFT code", "energy_above_hull_meV_per_atom": 0, "magnetic_order_without_4f_moments": "none"}, "notes_on_the_results": {"notes": ["The values aren't for the structure given, but for the one to which it relaxes again in r²SCAN without dispersion forces, where its volume is 3.4% larger and its cell's proportions change by 2%.", "The density of states is averaged over much less than 0.1 eV, and a mean over that range differs from it.", "In μΩ cm, the resistivity is 1207 times the transport coupling, λ_tr, over the square of the plasma energy in eV, times 0.99 for how fully 300 K excites the phonons, and times 0.94 for the rest: the current favours the states that scatter least, and the bands change within kT of the Fermi level. The rise with temperature and the value at 77 K are by Ziman's formula, which at 77 K lay 10 to 80% above the full Boltzmann equation in our tests.", "The wire is a square one along c, the best of three directions at right angles, whose walls scatter every electron diffusely. Wires in other directions may differ: in our two tests on cubic metals, they gave up to 7% more in NiAl, and about twice as much in ReO₃.", "The mean free path isn't scaled to the converged plasma energy, and its convergence with the mesh for the Fermi surface wasn't checked. With an eighth of the points on the mesh for the Fermi surface, the resistivity comes out 7% lower, and changes by up to 10% along single directions, and the wire's differs by 3%. That is usually mostly the coarser mesh's own error, and no error bar. The full mesh's density of states is within 3% of the converged one. The phonons' own mesh wasn't refined. The phonons were calculated directly at none of the wavevectors that would double the primitive cell, so an instability there could be missed. Correcting the interpolated phonons on a finer mesh of k-points moves λ by an estimated 15%, so it is rougher than usual."]}, "run_times": {"this_property": ["Our DFT code, r²SCAN single point (8 atoms, 60 k-points): 7 s on 4 vCPUs (AMD EPYC).", "Our DFT code, r²SCAN relaxation, 2 runs (8 atoms): 17 s (243 k-points, 7 steps) and 17 s (480 k-points, 5 steps) on 16 vCPUs (AMD EPYC).", "Our DFT code, r²SCAN DFPT electron–phonon coupling with its ground state, Boltzmann resistivity and Eliashberg equations (8 atoms, 243 k-points, 9-point q-mesh, 4,608-point fine k- and q-mesh): 28 min on 60 vCPUs (Intel Xeon).", "Together these used 28 vCPU-hours."]}}